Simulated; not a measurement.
{"formula": "Al2(Se2O5)(SeO3)2", "space_group": "Pc", "property": "spin–orbit splittings at the band edges", "method": {"name": "r²SCAN with spin–orbit coupling", "program": "dft", "known_error": "In our tests on 11 semiconductors with no atom heavier than tellurium, r²SCAN's split-off energies were typically 5% under the measured ones (in Carrier and Wei, arXiv:cond-mat/0403409), while its gaps are usually too narrow, and its spin splittings have had only one test against measurement (Sakano et al., arXiv:1205.3005)."}, "notes": ["The bands, and so the gap, were made self-consistent with spin–orbit coupling, with no atom moved.", "Coordinates of k are in the reciprocal axes of the conventional cell.", "The remaining notes are on the crystal's structure and ground state.", "The gap in r²SCAN is typically 20 to 30% too narrow, by our tests."], "values": {"r²SCAN_gap_without_the_coupling_eV": 3.67, "r²SCAN_gap_with_the_coupling_eV": 3.66, "valence_top_at": "zone-boundary point k = (0.5, 0.5, 0)", "conduction_bottom_at": "near k = (0, 0.5, 0.25)", "valence_spin_splitting_meV": 0, "valence_spin_splitting_coefficient_α_eV_Å": "under 0.05", "conduction_spin_splitting_meV": 16, "conduction_spin_splitting_coefficient_α_eV_Å": 0.05}, "structure": {"cell": {"a": 6.903, "b": 7.195, "c": 9.245, "beta": 99.07}, "sites": [["Al", "2a", 0, 0.2393, 0], ["Al", "2a", 0.3867, 0.254, 0.2319], ["Se", "2a", 0.0221, 0.4078, 0.7069], ["Se", "2a", 0.3152, 0.1232, 0.5393], ["Se", "2a", 0.5665, 0.3951, 0.941], ["Se", "2a", 0.8159, 0.1036, 0.2855], ["O", "2a", 0.1022, 0.2484, 0.5793], ["O", "2a", 0.1391, 0.3917, 0.1614], ["O", "2a", 0.156, 0.3643, 0.8697], ["O", "2a", 0.2409, 0.1217, 0.3598], ["O", "2a", 0.2406, 0.0998, 0.074], ["O", "2a", 0.4928, 0.3848, 0.3968], ["O", "2a", 0.5246, 0.3988, 0.1173], ["O", "2a", 0.57, 0.064, 0.261], ["O", "2a", 0.8151, 0.4325, 0.9654], ["O", "2a", 0.852, 0.1004, 0.1083], ["O", "2a", 0.8923, 0.1152, 0.8323]], "relaxed_in": "r²SCAN", "starting_structure": "a guess, made by putting other elements into another crystal's structure, and relaxing or resizing it with learned potentials"}, "ground_state": {"method": "r²SCAN", "program": "dft", "energy_above_hull_meV_per_atom": 0, "magnetic_order": "none"}, "notes_on_the_results": {"notes": ["Without the coupling, neither edge is a threefold level that lies clear of the other bands, so no split-off energy is given.", "Spins at the valence edge: the band's two branches lie within 1 meV of each other. Near the zone-boundary point k = (0.5, 0.5, 0) they have no splitting that is linear in k, or one with a coefficient under 0.05 eV Å. The fit gives about 0.012, which is too small to be resolved here.", "Spins at the conduction edge: the band's two branches lie 16 meV apart. The edge lies 0.172 Å⁻¹ from the zone-boundary point k = (0, 0.5, 0), where time reversal makes them meet, and 6.9 meV lower than the band there. Near that point they part by 2αk, with a linear coefficient α of 0.05 eV Å roughly along [0 0 1] and next to nothing across it. The spins keep mostly to one axis, along [0 1 0]. Their component along it makes up 96% of their squared length, with each direction of k weighted by its splitting squared. Rashba's pattern makes up 58% of the spins' squared length, with the same weights."]}, "run_times": {"this_property": ["r²SCAN+SOC single point with band energies (34 atoms, 24 k-points, with a search for the band edges over many further k-points): 2.7 min on 16 vCPUs (AMD EPYC)."]}}